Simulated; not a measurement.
{"material": "Bi(0001) on MgF₂(101) (rutile structure)", "family": "metal films on oxides and halides", "design": {"metal": "Bi(0001)", "substrate": "MgF2(101)"}, "interface": "Bi(0001) on MgF₂(101) (rutile structure)", "metal_structure": "α-arsenic", "model": "A clean film on a clean face, at 0 K. It is strained to a common cell with at least six of its atoms to a layer, and never to a smaller one or a multiple of that, even where the two lattices match, so it usually meets the face at many different sites. The work of adhesion is the work to part them, or twice the metal's surface energy if that is less. The contact angle follows from it by the Young–Dupré equation.", "method": "r²SCAN+rVV10 with PAW at 450 eV, in the DFT code. The learned potential PET-MAD searched for the face's reconstruction and the film's placing, and DFT relaxed the lowest that it found, with the ceramic's lower half held and the film's outer layers rigid. There is no dipole correction. Each material's crystal and surface energy, and an insulator's band edges, were calculated once beforehand, and aren't among this design's timed runs.", "check_against_measurements": {"summary": "The work of adhesion was compared with published wetting, mostly read at second hand (Harding 1970, Ogino 1973, Li 1992, Gladkikh 2015, and others). Nearly all is of liquid drops, whose works were divided by 0.78, the median ratio of the liquids' measured tensions to the calculated surface energies. On 46 pairs, changes were 0.73 J/m² off, against 0.84 for predicting none, but changes of substrate alone were no better than predicting none, and Fe, Co and Ni on silica came out about 1 J/m² too low. So the least change is supported only for a change of metal. A single contact angle, fitted to all pairs, does better, at 0.60. Pairs that reacted in the laboratory were left out, though some are allowed here, such as Ti on MgO. The angle was not scored, and the height and the barrier are unchecked. Three pairs that were found later, on Y₂O₃ and BaTiO₃, were missed by 0.4 to 0.6 J/m², and leave those figures nearly as they are. Only 16 of the listed crystals were compared, so the rest are unchecked, as are films of Sb, Bi and compounds.", "properties": {"work of adhesion": {"bar": "missed, with an error in a change of 0.73 J/m² where at most 0.45 was allowed, and 73% of signs right where 80% were needed", "least_change_taken_as_resolved": "0.8 J/m²"}}, "failed": {"a work of adhesion's change between two substrates": "an error in a change of 0.68 J/m², against a bar of 0.45 and 0.60 for predicting no change"}}, "warnings": ["There is no spin–orbit coupling, which weakens the bonds of metallic bismuth, and lowers the conduction edge of a compound of lead or bismuth."], "work_of_adhesion_J_per_m2": 0.22, "work_to_part_J_per_m2": 0.22, "work_to_part_before_sides_relax_J_per_m2": 0.23, "work_to_part_by_PET_MAD_J_per_m2": 0.1, "given_back_as_sides_relax_J_per_m2": {"film": 0.0, "ceramic": 0.0}, "contact_angle_degrees": 107, "metal_surface_energy_J_per_m2": 0.31, "ceramic_surface_energy_mean_of_both_faces_J_per_m2": 1.01, "first_layer_above_highest_ceramic_atom_angstrom": 2.95, "first_layer_to_nearest_ceramic_atom": {"Bi–F": {"least_angstrom": 3.11, "mean_angstrom": 3.37, "film_atoms": 6, "film_atoms_near_the_least": 3, "near_means_within_angstrom": 0.35}, "Bi–Mg": {"least_angstrom": 3.8, "mean_angstrom": 4.0, "film_atoms": 6, "film_atoms_near_the_least": 5, "near_means_within_angstrom": 0.35}}, "in_the_top_angstrom_of_a_cell_of_the_bare_face": "2 F and 2 Mg", "area_angstrom2": 101.6, "film_principal_strains": [0.0185, -0.0606], "angle_as_laid_between_film_shortest_in_plane_bond_and_face_shortest_repeat_degrees": 0.0, "k_mesh": [6, 1, 1], "electron_barrier_with_HSE06_edges_eV": 2.8, "ceramic_HSE06_gap_on_its_mesh_eV": 9.54, "barrier_range_over_the_middle_atoms_eV": 0.19, "barrier_definition": "The bulk's HSE06 conduction edge, lined up on the electrostatic potential at the slab's middle atoms, less the slab's r²SCAN+rVV10 Fermi level. The range is the span of those atoms' line-ups. That span is between single sites of a thin, relaxed slab, and isn't the mean's error. In 173 test designs the innermost atoms alone moved the mean by at most about 0.25 eV.", "bulk_HSE06_and_r2SCAN_edges_seconds_on_16_CPUs": 7, "crystals": ["Bi is indexed in R-3m, with a = 4.521 Å, c = 12.034 Å, as DFT relaxed it. It started from the Crystallography Open Database's entry 9009658, which PET-MAD relaxed first."], "structure_relaxed_by_PET_MAD": {"cell_angstrom": [[0.0, 4.604, 0.0], [-22.065, 0.0, 0.0], [0.0, 0.0, 33.311]], "elements": ["F", "F", "F", "F", "F", "F", "F", "F", "Mg", "Mg", "Mg", "Mg", "Mg", "Mg", "Mg", "Mg", "F", "F", "F", "F", "F", "F", "F", "F", "F", "F", "F", "F", "F", "F", "F", "F", "Mg", "Mg", "Mg", "Mg", "Mg", "Mg", "Mg", "Mg", "F", "F", "F", "F", "F", "F", "F", "F", "F", "F", "F", "F", "F", "F", "F", "F", "Mg", "Mg", "Mg", "Mg", "Mg", "Mg", "Mg", "Mg", "F", "F", "F", "F", "F", "F", "F", "F", "F", "F", "F", "F", "F", "F", "F", "F", "Mg", "Mg", "Mg", "Mg", "Mg", "Mg", "Mg", "Mg", "F", "F", "F", "F", "F", "F", "F", "F", "Bi", "Bi", "Bi", "Bi", "Bi", "Bi", "Bi", "Bi", "Bi", "Bi", "Bi", "Bi", "Bi", "Bi", "Bi", "Bi", "Bi", "Bi", "Bi", "Bi", "Bi", "Bi", "Bi", "Bi", "Bi", "Bi", "Bi", "Bi", "Bi", "Bi", "Bi", "Bi", "Bi", "Bi", "Bi", "Bi"], "positions_angstrom": [[-4.519, 3.222, 5.502], [-10.035, 3.222, 5.502], [-15.551, 3.222, 5.502], [-21.068, 3.222, 5.502], [-1.76, 3.686, 5.5], [-7.276, 3.686, 5.5], [-12.792, 3.686, 5.5], [-18.309, 3.686, 5.5], [-0.538, 2.434, 6.284], [-6.055, 2.434, 6.284], [-11.571, 2.434, 6.284], [-17.087, 2.434, 6.284], [-3.295, 4.47, 6.286], [-8.812, 4.47, 6.286], [-14.328, 4.47, 6.286], [-19.844, 4.47, 6.286], [-2.177, 1.402, 6.948], [-7.694, 1.402, 6.948], [-13.21, 1.402, 6.948], [-18.726, 1.402, 6.948], [-4.936, 0.9, 6.948], [-10.452, 0.9, 6.948], [-15.969, 0.9, 6.948], [-21.485, 0.9, 6.948], [-0.666, 3.208, 8.078], [-6.182, 3.208, 8.078], [-11.699, 3.208, 8.078], [-17.215, 3.208, 8.078], [-3.423, 3.697, 8.079], [-8.939, 3.697, 8.079], [-14.456, 3.697, 8.079], [-19.972, 3.697, 8.079], [-2.265, 2.274, 8.786], [-7.782, 2.274, 8.786], [-13.298, 2.274, 8.786], [-18.814, 2.274, 8.786], [-5.024, 0.027, 8.784], [-10.54, 0.027, 8.784], [-16.056, 0.027, 8.784], [-21.573, 0.027, 8.784], [-3.857, 1.394, 9.56], [-9.373, 1.394, 9.56], [-14.889, 1.394, 9.56], [-20.406, 1.394, 9.56], [-1.098, 0.908, 9.56], [-6.615, 0.908, 9.56], [-12.131, 0.908, 9.56], [-17.647, 0.908, 9.56], [-2.316, 3.188, 10.586], [-7.833, 3.189, 10.586], [-13.349, 3.191, 10.582], [-18.866, 3.189, 10.585], [-5.075, 3.718, 10.584], [-10.59, 3.714, 10.583], [-16.109, 3.717, 10.585], [-21.623, 3.716, 10.585], [-3.931, 2.326, 11.328], [-9.445, 2.325, 11.332], [-14.959, 2.327, 11.324], [-20.475, 2.328, 11.329], [-1.169, 4.58, 11.326], [-6.685, 4.579, 11.331], [-12.197, 4.577, 11.327], [-17.722, 4.58, 11.327], [-0.006, 1.393, 12.053], [-5.525, 1.391, 12.063], [-11.04, 1.387, 12.064], [-16.561, 1.394, 12.043], [-2.768, 0.908, 12.046], [-8.285, 0.907, 12.056], [-13.799, 0.908, 12.045], [-19.317, 0.912, 12.064], [-4.015, 3.2, 13.187], [-9.539, 3.2, 13.192], [-15.054, 3.199, 13.182], [-20.566, 3.208, 13.191], [-1.258, 3.71, 13.188], [-6.777, 3.701, 13.19], [-12.295, 3.694, 13.183], [-17.812, 3.708, 13.19], [-0.142, 2.175, 13.823], [-5.657, 2.17, 13.844], [-11.18, 2.164, 13.845], [-16.702, 2.17, 13.815], [-2.909, 0.135, 13.82], [-8.421, 0.128, 13.83], [-13.932, 0.125, 13.814], [-19.454, 0.137, 13.847], [-1.676, 1.38, 14.63], [-7.19, 1.371, 14.647], [-12.713, 1.358, 14.647], [-18.215, 1.373, 14.657], [-4.427, 0.926, 14.652], [-9.944, 0.927, 14.657], [-15.47, 0.92, 14.613], [-20.984, 0.938, 14.657], [-30.424, 5.374, 17.749], [-26.76, 3.046, 17.725], [-23.063, 5.353, 17.731], [-19.385, 3.065, 17.73], [-15.724, 5.378, 17.762], [-34.084, 3.078, 17.736], [-31.584, 3.073, 19.403], [-27.902, 5.353, 19.379], [-24.242, 3.048, 19.373], [-20.55, 5.368, 19.376], [-16.89, 3.076, 19.412], [-35.254, 5.384, 19.377], [-32.449, 5.35, 22.187], [-28.771, 3.048, 22.187], [-25.094, 5.35, 22.187], [-21.416, 3.048, 22.187], [-17.739, 5.35, 22.187], [-14.061, 3.048, 22.187], [-29.997, 5.35, 23.8], [-26.32, 3.048, 23.8], [-22.642, 5.35, 23.8], [-18.964, 3.048, 23.8], [-15.287, 5.35, 23.8], [-33.675, 3.048, 23.8], [-31.223, 3.048, 26.198], [-27.545, 5.35, 26.198], [-23.868, 3.048, 26.198], [-20.19, 5.35, 26.198], [-16.513, 3.048, 26.198], [-34.9, 5.35, 26.198], [-32.449, 5.35, 27.811], [-28.771, 3.048, 27.811], [-25.094, 5.35, 27.811], [-21.416, 3.048, 27.811], [-17.739, 5.35, 27.811], [-14.061, 3.048, 27.811]]}, "structure_relaxed_by_DFT": {"cell_angstrom": [[0.0, 4.604, 0.0], [-22.065, 0.0, 0.0], [0.0, 0.0, 33.311]], "elements": ["F", "F", "F", "F", "F", "F", "F", "F", "Mg", "Mg", "Mg", "Mg", "Mg", "Mg", "Mg", "Mg", "F", "F", "F", "F", "F", "F", "F", "F", "F", "F", "F", "F", "F", "F", "F", "F", "Mg", "Mg", "Mg", "Mg", "Mg", "Mg", "Mg", "Mg", "F", "F", "F", "F", "F", "F", "F", "F", "F", "F", "F", "F", "F", "F", "F", "F", "Mg", "Mg", "Mg", "Mg", "Mg", "Mg", "Mg", "Mg", "F", "F", "F", "F", "F", "F", "F", "F", "F", "F", "F", "F", "F", "F", "F", "F", "Mg", "Mg", "Mg", "Mg", "Mg", "Mg", "Mg", "Mg", "F", "F", "F", "F", "F", "F", "F", "F", "Bi", "Bi", "Bi", "Bi", "Bi", "Bi", "Bi", "Bi", "Bi", "Bi", "Bi", "Bi", "Bi", "Bi", "Bi", "Bi", "Bi", "Bi", "Bi", "Bi", "Bi", "Bi", "Bi", "Bi", "Bi", "Bi", "Bi", "Bi", "Bi", "Bi", "Bi", "Bi", "Bi", "Bi", "Bi", "Bi"], "positions_angstrom": [[-4.519, 3.222, 5.502], [-10.035, 3.222, 5.502], [-15.551, 3.222, 5.502], [-21.068, 3.222, 5.502], [-1.76, 3.686, 5.5], [-7.276, 3.686, 5.5], [-12.792, 3.686, 5.5], [-18.309, 3.686, 5.5], [-0.538, 2.434, 6.284], [-6.055, 2.434, 6.284], [-11.571, 2.434, 6.284], [-17.087, 2.434, 6.284], [-3.295, 4.47, 6.286], [-8.812, 4.47, 6.286], [-14.328, 4.47, 6.286], [-19.844, 4.47, 6.286], [-2.177, 1.402, 6.948], [-7.694, 1.402, 6.948], [-13.21, 1.402, 6.948], [-18.726, 1.402, 6.948], [-4.936, 0.9, 6.948], [-10.452, 0.9, 6.948], [-15.969, 0.9, 6.948], [-21.485, 0.9, 6.948], [-0.666, 3.208, 8.078], [-6.182, 3.208, 8.078], [-11.699, 3.208, 8.078], [-17.215, 3.208, 8.078], [-3.423, 3.697, 8.079], [-8.939, 3.697, 8.079], [-14.456, 3.697, 8.079], [-19.972, 3.697, 8.079], [-2.265, 2.274, 8.786], [-7.782, 2.274, 8.786], [-13.298, 2.274, 8.786], [-18.814, 2.274, 8.786], [-5.024, 0.027, 8.784], [-10.54, 0.027, 8.784], [-16.056, 0.027, 8.784], [-21.573, 0.027, 8.784], [-3.857, 1.394, 9.56], [-9.373, 1.394, 9.56], [-14.889, 1.394, 9.56], [-20.406, 1.394, 9.56], [-1.098, 0.908, 9.56], [-6.615, 0.908, 9.56], [-12.131, 0.908, 9.56], [-17.647, 0.908, 9.56], [-2.315, 3.191, 10.575], [-7.831, 3.191, 10.577], [-13.347, 3.193, 10.57], [-18.867, 3.192, 10.575], [-5.074, 3.718, 10.575], [-10.589, 3.714, 10.573], [-16.111, 3.715, 10.573], [-21.623, 3.718, 10.576], [-3.924, 2.329, 11.341], [-9.437, 2.328, 11.348], [-14.951, 2.326, 11.334], [-20.468, 2.329, 11.345], [-1.164, 4.584, 11.342], [-6.677, 4.584, 11.347], [-12.188, 4.579, 11.34], [-17.718, 4.579, 11.342], [-0.009, 1.41, 12.051], [-5.525, 1.409, 12.06], [-11.039, 1.4, 12.063], [-16.566, 1.407, 12.029], [-2.771, 0.9, 12.046], [-8.286, 0.899, 12.052], [-13.795, 0.898, 12.038], [-19.316, 0.906, 12.07], [-4.005, 3.206, 13.172], [-9.53, 3.206, 13.182], [-15.049, 3.202, 13.16], [-20.563, 3.216, 13.179], [-1.249, 3.724, 13.181], [-6.766, 3.715, 13.181], [-12.29, 3.691, 13.165], [-17.811, 3.704, 13.178], [-0.135, 2.195, 13.838], [-5.64, 2.194, 13.86], [-11.171, 2.18, 13.864], [-16.692, 2.182, 13.814], [-2.902, 0.13, 13.843], [-8.41, 0.128, 13.848], [-13.916, 0.109, 13.823], [-19.443, 0.13, 13.874], [-1.694, 1.421, 14.594], [-7.195, 1.408, 14.607], [-12.714, 1.364, 14.617], [-18.203, 1.376, 14.639], [-4.436, 0.914, 14.631], [-9.948, 0.921, 14.634], [-15.466, 0.915, 14.554], [-20.985, 0.943, 14.635], [-30.272, 5.314, 17.599], [-26.596, 3.048, 17.523], [-22.884, 5.299, 17.597], [-19.254, 3.058, 17.609], [-15.572, 5.337, 17.652], [-33.937, 3.065, 17.564], [-31.442, 3.018, 19.257], [-27.73, 5.345, 19.199], [-24.101, 2.998, 19.222], [-20.395, 5.354, 19.276], [-16.75, 3.038, 19.303], [-35.079, 5.368, 19.232], [-32.532, 5.35, 21.878], [-28.854, 3.048, 21.878], [-25.177, 5.35, 21.878], [-21.499, 3.048, 21.878], [-17.822, 5.35, 21.878], [-14.144, 3.048, 21.878], [-30.08, 5.35, 23.49], [-26.403, 3.048, 23.49], [-22.725, 5.35, 23.49], [-19.048, 3.048, 23.49], [-15.37, 5.35, 23.49], [-33.758, 3.048, 23.49], [-31.306, 3.048, 25.889], [-27.629, 5.35, 25.889], [-23.951, 3.048, 25.889], [-20.274, 5.35, 25.889], [-16.596, 3.048, 25.889], [-34.984, 5.35, 25.889], [-32.532, 5.35, 27.502], [-28.854, 3.048, 27.502], [-25.177, 5.35, 27.502], [-21.499, 3.048, 27.502], [-17.822, 5.35, 27.502], [-14.144, 3.048, 27.502]]}, "run_times": ["search of a film's placings with PET-MAD (132 atoms): 46 s on 16 vCPUs (Intel Xeon).", "r²SCAN+rVV10 relaxation of a slab, 5 runs (36 to 132 atoms): 25 to 290 s each on 16 vCPUs (AMD EPYC).", "r²SCAN+rVV10 levels of a slab (132 atoms): 56 s on 16 vCPUs (AMD EPYC)."]}